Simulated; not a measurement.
{"film": "amorphous InGaZnO₄ (cooled at 270 K/ps)", "defect": "one added H", "method": "Plane-wave PAW DFT in VASP 6.6.1, with the potentials In_d, Ga_d_GW, Zn, O and H, at 450 eV, in a periodic amorphous cell of about 72 metal atoms, made self-consistent at the one k-point (¼, ¼, ¼). Each run begins with a rough one in PBEsol, which in a charged cell gives a BRMIX warning, as it starts from neutral atoms. Every run is a single point at a structure that r²SCAN relaxed in our DFT code, in a cell that a learned potential had quenched. A defect's structure is a minimum from a search about one site. It needn't be the lowest there, nor its charge the stable one. The cell has one defect for about 100 O, and a uniform background cancels any charge. Its O are matched to the perfect film's by the least movement, which also names any vacant site, and a distance from the defect is from the nearest of that site and its H. r²SCAN and LAK are meta-GGAs, and HSE06 is a screened hybrid. A quadrupole coupling, as NMR sees it, is C_Q = eQV_zz/h, where V_zz is the largest principal value in size of the electric field gradient at the nucleus, with the atoms at rest and no spin. η is that tensor's asymmetry, from 0 to 1, and near 1 the sign of C_Q means little. Q is 2.85783 for ²H, −25.58 for ¹⁷O, 772 for ¹¹⁵In, 107 for ⁷¹Ga and 122 for ⁶⁷Zn, in mb (Pyykkö, Mol. Phys. 116, 1328, 2018), the last good to 8%. The cores are frozen, so their polarisation is left out. The atoms described are any H, any hydroxyl's O, the nearest metal to any H on metal and, where electrons are trapped, the nearby metal or pair of metals whose spheres gain most s electrons in r²SCAN. Beside an H, those must also match the metals that hold the electrons in our DFT code. If that leaves no O or no metal, the most changed one is added, which is that within 4 Å whose 1s level the defect moves most, up or down. In, Ga and Zn count as bonded to O within 2.65, 2.35 and 2.5 Å, and to H within 2.45, 2.2 and 2.25, and H to O within 1.3.", "film's_making": "The film is modelled by 8 cubic, periodic and stoichiometric cells of 168 atoms, with no surface and no hydrogen of their own. A learned potential cooled each from a melt, at 270 K/ps from 1,900 to 700 K, at no pressure. r²SCAN relaxed the cells to zero pressure, though a cube keeps a shear stress of about 1 GPa, and aged them: it put a vacancy (neutral, and +2) or a proton at each O, or a hydride beside each metal atom, relaxed, undid that and relaxed again, and kept any form that was over 0.04 eV lower with no O–O or metal–metal bond. A wider search can still find lower ones. A sputtered or ALD film isn't made so, and its structure may differ.", "known_errors": "Against PySCF's r²SCAN with all electrons in 11 small molecules, the gradients at In, Ga and Zn were on average 10 to 12% too small with the usual potentials, and 2 to 4% with semicore ones, which free the next s and p shells. With either they were about 4% too small at O, and 3% too large at H. In four cells of amorphous InGaZnO₄, semicore potentials raised In's by 10%, Ga's by 9% and Zn's by 4%. No value here is corrected for that. In five defects' cells with the usual potentials, a cutoff of 600 eV or four k-points moved an element's in r²SCAN by under 1% on average. No larger cell was tried, and no second code has repeated a film.", "lab_check": "Against seven measured couplings of Zn, Ga and O in crystalline oxides and hydroxides, r²SCAN's median miss was 20%, which misses our bar of 15%, LAK's 20% and HSE06's 18%. r²SCAN's were 20 to 26% too small at three Ga, 43% at the one Zn, and up to 17% too large at three O. With semicore potentials, which we tried afterwards, its median miss was 18%. We found none at In or H, or in a film.", "series": "Quadrupole couplings: added H atoms in amorphous InGaZnO₄ (cooled at 270 K/ps)", "cell": {"name": "cell 7, site 145", "atoms_with_no_defect": "In24 Ga24 Zn24 O96", "side_Å": 12.9, "film's_density_g/cm³": 5.75}, "charge": "−1", "hydrogen_is": "a hydroxyl", "atoms_within_4_Å_of_the_defect_or_described_below,_by_their_numbers_in_this_cell,_xyz_in_Å": "H 168: 0.00 0.00 0.00; O 135: -0.96 0.14 -0.09; O 145: 1.67 0.48 -0.52; Ga 26: 1.54 -1.14 -1.48; In 9: -0.98 2.29 -0.40; Zn 56: -1.75 -1.21 1.39; O 89: -0.14 -1.84 -1.81; O 95: 0.04 -1.61 2.17; In 6: 2.24 1.07 1.34; In 10: -1.63 -0.35 -2.31; O 124: 0.81 0.98 2.83; O 98: 0.95 2.82 0.90; O 109: -2.65 1.39 -1.64; O 113: -1.63 2.50 1.74; O 158: 1.81 -0.12 -2.96; Zn 63: 2.18 1.65 -2.17; O 120: 2.76 -2.17 -0.60; O 166: 0.74 3.08 -1.70; O 157: -2.12 -2.97 0.39; Ga 43: 0.45 -0.57 3.65; In 12: -0.56 -3.69 -0.85; In 15: -3.50 0.51 2.68", "about_this_form": ["Its H is bonded as at charge +1, and metals nearby trap the two further electrons. Except in Ga-rich films with no In, such forms nearly always lie over their site's form at +1 in HSE06, even with the Fermi level at the conduction edge.", "The film doesn't go back once this defect is undone, so its changes include a lasting rearrangement."], "nuclei": [{"nucleus": "²H of atom 168", "is": "a hydroxyl's H", "neighbours_(and_how_many_O_each_metal_has)": "nearest O at 0.977 and 1.81 Å; its O has Zn at 2.15 Å (3 O), In at 2.18 Å (6 O), In at 2.37 Å (5 O)", "C_Q_MHz": {"r²SCAN": 0.255, "LAK": 0.255, "HSE06": 0.257}, "η": {"r²SCAN": 0.03, "LAK": 0.03, "HSE06": 0.03}}, {"nucleus": "¹⁷O of atom 135", "is": "a hydroxyl's O", "neighbours_(and_how_many_O_each_metal_has)": "Zn at 2.15 Å (3 O), In at 2.18 Å (6 O), In at 2.37 Å (5 O); H at 0.977 Å", "from_the_defect_Å": 0.98, "in_the_perfect_film": "Ga at 1.87 Å (4 O), Zn at 1.88 Å (4 O), In at 2.05 Å (5 O)", "moved_from_there_Å": 2.55, "in_the_perfect_film_in_r²SCAN": {"C_Q_MHz": 5.46, "η": 0.22}, "C_Q_MHz": {"r²SCAN": 4.36, "LAK": -4.61, "HSE06": 4.4}, "η": {"r²SCAN": 0.96, "LAK": 0.92, "HSE06": 0.95}}, {"nucleus": "¹¹⁵In of atom 15", "is": "a metal with a share of the trapped electrons", "neighbours": "O at 2.22, 2.32 and 2.34 Å; nearest metal Zn at 2.77 Å", "from_the_defect_Å": 4.44, "in_the_perfect_film": "O at 2.05, 2.08, 2.17, 2.18 and 2.27 Å; nearest metal Ga at 2.93 Å", "moved_from_there_Å": 0.56, "s_electrons_gained_in_r²SCAN": 0.21, "in_the_perfect_film_in_r²SCAN": {"C_Q_MHz": -193, "η": 0.79}, "C_Q_MHz": {"r²SCAN": -312, "LAK": -320, "HSE06": -327}, "η": {"r²SCAN": 0.33, "LAK": 0.31, "HSE06": 0.33}}], "other_atoms_within_4_Å": {"columns": "the atom (and its neighbours), its distance from the defect in Å, C_Q in MHz in the perfect film in r²SCAN, the same here in r²SCAN, LAK and HSE06, and η here in r²SCAN", "rows": ["O 145 (InGaZn, was In2GaZn) 1.81 2.74 4.21 4.01 4.33 0.74", "Ga 26 (4 O) 2.42 14.4 21.2 21.3 22.0 0.60", "In 9 (6 O) 2.52 143 -137 -134 -142 0.16", "Zn 56 (3 O, was 4 O) 2.54 24.4 11.5 12.1 12.2 0.87", "O 89 (In2Ga) 2.59 5.58 4.96 4.66 5.17 0.24", "O 95 (InGaZn) 2.70 3.44 4.27 3.97 4.50 0.40", "In 6 (5 O) 2.82 186 247 245 260 0.86", "In 10 (5 O, was 4 O) 2.85 189 -97 -95 -104 0.70", "O 124 (In2Ga) 3.11 5.67 5.91 5.50 6.17 0.11", "O 98 (In3Ga) 3.11 -2.65 -2.39 -2.23 -2.49 0.54", "O 109 (In2Ga) 3.41 6.02 4.53 4.25 4.72 0.81", "O 113 (In2Ga) 3.45 3.85 -3.07 2.91 3.27 0.98", "O 158 (Ga2Zn) 3.47 4.55 4.83 4.54 5.00 0.52", "Zn 63 (5 O) 3.49 -15.4 12.5 12.8 12.8 0.93", "O 120 (Ga2Zn) 3.56 5.65 5.57 5.21 5.76 0.57", "O 166 (InGa2Zn) 3.59 -2.03 2.08 2.03 2.19 0.50", "O 157 (InGaZn) 3.67 5.17 5.68 5.32 5.91 0.30", "Ga 43 (4 O) 3.73 -15.0 -17.3 -17.4 -17.9 0.18", "In 12 (5 O) 3.83 222 248 245 263 0.36"]}, "run_times": ["r²SCAN ground state, with core levels and field gradients, in VASP, 2 runs (168 to 169 atoms): 680 to 743 s each on 16 vCPUs (AMD EPYC, Intel Xeon).", "LAK ground state, with core levels and field gradients, in VASP (169 atoms): 525 s on 16 vCPUs (AMD EPYC).", "HSE06 ground state, with core levels and field gradients, in VASP (169 atoms): 3,227 s on 16 vCPUs (AMD EPYC)."]}